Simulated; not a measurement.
{"fragment": "NH3", "formula": "H3N", "covered_by": "(Cp)*, 2 in the cell, or 1.3 a nm²", "abbreviations": {"Cp": "cyclopentadienyl, C5H5"}, "face": "Rh(111)", "about": "Part of a network of reactions for the thermal atomic layer deposition of Rh on itself. The slab was cut from the crystal at rev-vdW-DF2's lattice (a = 3.811 Å), and is 6.6 Å thick, with its lowest 50% of atoms held. In rev-vdW-DF2's tests of this slab with Cl, CO and an adatom, a finer k-mesh than the energies' moved an energy of adsorption by up to 0.01 eV (0.6%), a wider cell (where the site was the same) by 0.04 eV (2.1%), and more held layers by 0.06 eV (3.0%), where the percentages are of those energies' mean size. The clean slab has no moment in rev-vdW-DF2, but r²SCAN+rVV10 has a magnetic state that is 3 meV an atom lower, which isn't used.", "method": "Plane-wave PAW DFT in our DFT code. rev-vdW-DF2 made the structures and vibrations, from starts that learned potentials proposed, and r²SCAN+rVV10, optB88-vdW and RPBE are single points on those structures. optB88-vdW is close kin to rev-vdW-DF2, so their agreement shows little. RPBE has no dispersion, so it binds large fragments too weakly, to the slab and to each other. A star marks what is adsorbed. Energies are electronic, with no zero-point energy unless they say so. PET-MAD ran with D3 dispersion. The slab is Rh100, with its lowest 50 atoms held, in a cell of 1.57 nm² by 22.5 Å, with a dipole correction. Its k-mesh is 2×2 shifted for structures and 3×3 for energies, which are extrapolated from a Gaussian smearing of 0.2 eV. Each energy had a search for lower electronic states. rev-vdW-DF2's also tested for a magnet, and the other methods have spin only where it found one. In a bond or a structure the slab's atoms are marked (s) and the layer's (l), and z is from the slab's highest atom under the layer alone. Atoms count as bonded within 1.22 times the sum of their covalent radii plus 0.1 Å, and hollows of different stacking aren't told apart. Wavenumbers are with the slab held still, so by the reduced mass the stretch of a bond to one of its atoms is too low, by up to about half where that atom is much the lighter. The layer is held still too, so the stretch of a heavy atom's bond to one of its light atoms can be several times too low. The layer's copies are spectators, and whatever the equation names is added to them. Every structure has that same count, which stay whole on the slab but are arranged anew, and its energy is taken against the layer alone, as its own search arranged it, which needn't be the lowest way. What is added can squeeze the spectators into the rest of a small cell, which can cost more than on a wide face at this coverage. Only a metal atom that is added, bare or in a complex, may bond to spectators, and not if one of its ligands is their like. Any other bond to one counts as another species, and so as another step. Whether such a layer would form, or last at a process's temperature, isn't tested here.", "the_layer_alone_in_rev-vdW-DF2": {"copies_by_their_bonds": {"C to 1 Rh (×5)": 2}}, "known_errors": ["Against 9 binding energies of H, O and small molecules on Ru, Rh and Ir, derived from measurements, the mean absolute error was 0.33 eV (29% of the mean size) in rev-vdW-DF2, 0.49 (43%) in r²SCAN+rVV10, 0.33 (29%) in optB88-vdW and 0.29 (25%) in RPBE. In rev-vdW-DF2, all of them were too strong. RPBE's error is mostly that of NH₃ and two alkanes, which it binds too weakly or not at all. In rev-vdW-DF2, 7 differences between them of over 0.2 eV (0.61 on average) were 25% off, and 100% had the right sign. So rev-vdW-DF2 missed our pass mark (0.2 eV and 25%, with differences under 50% off and 85% right in sign). Trends between faces are barely tested. No measured case had a halogen, a precursor or a large ligand, or was on Mo or a compound.", "That check is of clean faces. Among spectators only two values were checked, water's binding among O on Ru and CO's barrier to burning among O on Rh (with 0.44 of a layer, against the measured 0.5), and the mean absolute error was 0.18 eV (20% of the mean size) in rev-vdW-DF2, 0.33 (37%) in r²SCAN+rVV10, 0.18 (21%) in optB88-vdW and 0.27 (30%) in RPBE. These are too few for a pass.", "A lower arrangement may exist. A fragment that is no step's reactant has seldom had such a start.", "Of 161 random states and tops on covered faces, a search twice as long from another seed found one lower by over 0.1 eV for 29 (18%), by 1.12 eV at most, and only a higher one for 25. It found one for 1 of the 2 that had none.", "In 14 random cases with no spin in the narrower cells, VASP's r²SCAN+rVV10 gave the saddles' heights over their two ends within 0.008 eV of this program's on average (1.0% of their mean size), and 0.04 eV at worst."], "search": "The learned potential PET-MAD relaxed 69 starts, and then 32 changes to the lowest. Another learned potential relaxed the lowest again. DFT relaxed 4 of the proposed structures.", "reaction": "NH3(g) → NH3*", "its_energy_eV": {"covered": {"rev-vdW-DF2": -0.97, "r²SCAN+rVV10": -1.09, "optB88-vdW": -0.97, "RPBE": -0.42, "range": "0.67 eV, 78% of their mean size (0.12 eV without RPBE)", "signs": "agree"}, "clean": {"rev-vdW-DF2": -1.14, "r²SCAN+rVV10": -1.26, "optB88-vdW": -1.13, "RPBE": -0.59}}, "rise_from_the_clean_face_eV": {"rev-vdW-DF2": 0.17, "r²SCAN+rVV10": 0.17, "optB88-vdW": 0.16, "RPBE": 0.17, "range": "0.01 eV, 6% of their mean size (0.01 eV without RPBE)", "signs": "agree"}, "in_rev-vdW-DF2": {"bonded": "N to 1 Rh", "bonded_on_the_clean_face": "N to 1 Rh", "bonds_to_the_slab_Å": {"N1–Rh(s)": [2.14]}, "own_bonds_Å": {"N1–H2": 1.02, "N1–H3": 1.02, "N1–H4": 1.02}, "bader_charge_e": 0.16, "bader_charges_e": {"N1": -0.98, "H2": 0.38, "H3": 0.38, "H4": 0.38}, "work_function_eV": {"the_layer_alone": 4.38, "with_it": 3.93}, "wavenumbers_cm-1": "54 109 111 349 597 598 1107 1569 1570 3309 3433 3436", "to_the_nearest_spectators_Å": ["H4–H(l) 3.81", "H4–H(l) 4.77"], "structure_Å": "N1 0.00 0.00 2.07; H2 -0.12 0.96 2.42; H3 -0.77 -0.59 2.40; H4 0.89 -0.38 2.41; Rh(s) 0.01 0.01 -0.07; H(l) 3.73 2.16 2.50; H(l) 5.27 -2.26 2.37"}, "notes": ["Some of the clean face's values are from a cell of another width."], "run_times": ["a search for a fragment's layers with the learned potential PET-MAD (160 atoms): 1,438 s on 16 vCPUs (AMD EPYC).", "anneals by molecular dynamics, and relaxations with a learned potential, and not DFT (120 atoms): 133 s on one shared H100.", "relaxations with a learned potential, and not DFT, 2 runs (120 to 124 atoms): 1 s each on one shared H100.", "rev-vdW-DF2 relaxation of a slab in our DFT code, 8 runs (120 to 124 atoms): 124 to 545 s each on 16 vCPUs (AMD EPYC, Intel Xeon).", "rev-vdW-DF2 single point on a slab in our DFT code, with a search for lower electronic states, 4 runs (120 to 124 atoms): 63 to 3,073 s each on 16 vCPUs (AMD EPYC, Intel Xeon).", "a search for a fragment's poses with the learned potential PET-MAD (104 atoms): 98 s on 16 vCPUs (AMD EPYC).", "a search for a fragment's poses among spectators with the learned potential PET-MAD (124 atoms): 576 s on 16 vCPUs (Intel Xeon).", "r²SCAN+rVV10 single point on a slab in our DFT code, with a search for lower electronic states, 2 runs (120 to 124 atoms): 813 to 1,053 s each on 16 vCPUs (Intel Xeon).", "optB88-vdW single point on a slab in our DFT code, with a search for lower electronic states, 2 runs (120 to 124 atoms): 121 to 145 s each on 16 vCPUs (AMD EPYC).", "RPBE single point on a slab in our DFT code, with a search for lower electronic states, 2 runs (120 to 124 atoms): 94 to 152 s each on 16 vCPUs (AMD EPYC, Intel Xeon).", "rev-vdW-DF2 force constants of an adsorbate by finite differences in our DFT code (124 atoms): 783 s on 16 vCPUs (AMD EPYC)."]}